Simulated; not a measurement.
{"material": "amorphous SiO₂/largely crystalline HfO₂ with an oxide layer of 75% Zr and 25% Sc", "family": "dipole layers between amorphous silica and largely crystalline hafnia", "design": {"dopant": "Zr", "codopant": "Sc", "share": 25}, "added_cations_1e14_per_cm2": {"Sc": 1.81, "Zr": 5.44}, "method": "Learned potentials made this structure. NEP89 quenched the two films, and PET-MAD relaxed them, and then, with every mass set to 25 u, melted the middle of the stack at 5000 K, held it at 3200 K for 4.5 ps, cooled it to 1400 K in 9 ps and then to 100 K, and relaxed it. r²SCAN at 500 eV (PAW, Γ point, dipole correction) then relaxed it for up to 12 steps, towards 0.12 eV/Å. Atoms tagged 0 stayed where the potentials put them, and those tagged 2 moved as one body. The undoped stacks' and crystalline oxides' values were calculated beforehand in the DFT code, with the same PAW files. A threshold shift is the vacuum step of a blank, which is the same stack with a layer of HfO₂, less this stack's.", "check_against_measurements": "This method missed its check: for six elements, differences between mean shifts were 0.32 V off, where 0.25 was allowed and predicting no change gives 0.44. That supports a large change's direction, and not its size. The other quantities are unchecked. Measured with Sc alone, in other stacks: −0.05 V for a whole film of its oxide, with fixed charge taken out (Adachi et al., ECS Transactions 11(4), 157, 2007). No measured shift was compared for Zr.", "limits": "There is no silicon channel, gate metal or fixed charge, and the layer was put at the interface by hand. The potentials have no explicit long-range electrostatics. PET-MAD's energies favour large dipoles more than r²SCAN's do, so it probably exaggerates differences between layers. The slab's free faces can set its gap. The melt's height is fixed by an assumed volume for each oxide, which the added thickness mostly repeats.", "note": "This is one small glass. Its step scatters from glass to glass by 0.6 to 1.2 V, depending on the layer, so only the mean of many is a prediction. A state's shares are as the DFT code divides it among the atoms, and another division would give other shares.", "zero_of_the_shifts": "The blank only adds HfO₂ to HfO₂, which should shift nothing, yet its vacuum step lies 0.26 ± 0.05 V from that of the stack with no layer, for an unknown cause. So the zero of these shifts is unsure by about that much, and those from the blank were mostly more negative than the measured ones. This layer's mean shift is negative from the blank and positive from the stack with no layer, so the calculation doesn't show which way it moves a threshold.", "threshold_shift_of_all_cells_V": {"mean": -0.095, "standard_error": 0.066, "cells": 127, "mean_from_the_stack_with_no_layer": 0.167}, "r2SCAN": {"vacuum_step_hafnia_less_silica_eV": -1.541, "slab_gap_eV": 4.581, "highest_filled_state_shares": {"Si": 0.0, "O": 0.95, "Hf": 0.04, "Zr": 0.0, "Sc": 0.0}, "lowest_empty_state_shares": {"Si": 0.0, "O": 0.39, "Hf": 0.53, "Zr": 0.06, "Sc": 0.01}, "threshold_shift_V": -0.291, "largest_force_left_eV_per_angstrom": 0.076, "dopants": {"Sc": {"effective_coordination_number": 5.5, "oxygen_bond_angstrom": 2.091, "share_of_its_oxygens_on_Si": 0.42, "share_of_its_oxygens_on_Hf": 0.75}, "Zr": {"effective_coordination_number": 4.98, "oxygen_bond_angstrom": 2.057, "share_of_its_oxygens_on_Si": 0.35, "share_of_its_oxygens_on_Hf": 0.61}}, "Si_O_Si_bridges": 38, "oxygens_on_one_Si": 20, "O_O_bonds": 0}, "structure_from_the_learned_potentials": {"cell_angstrom": [10.5, 10.5, 29.0], "elements": "Si O O O O Si O Si O O O O O O O O Si O O O O Si Si O Si Si Si Si O O O O O O O O O Si O O O Si Si O O O Si O Si Si Si Si O O Si O O O O O O O Si Si O O Si Si O Si O O Hf O O O Hf O O Hf O Hf Hf Hf O O O Hf Hf Hf O O O O O O O O O O O Hf O Hf Hf O O O Hf Hf O Hf O Hf O O O O O Hf Hf O O O O O Hf O O O O Hf Hf O Hf O O O O O O O Hf Hf O Zr Zr Zr Zr Sc O O O O O O O O O O Sc O O O Zr Zr O", "tags": "11111001100110100000000001110111011111111100100110011011011010110000000121211111112121121212121212212222112111111121222221222111221221112222122211111111111111111111111", "positions_angstrom": [[4.872, 8.307, 16.388], [5.899, 4.975, 14.006], [6.272, 0.524, 15.38], [2.143, 8.033, 11.06], [4.318, 8.757, 12.674], [8.188, 0.898, 6.807], [1.486, 5.811, 5.159], [2.502, 9.646, 10.996], [9.486, 9.24, 12.788], [5.612, 6.841, 7.155], [10.018, 4.666, 8.418], [3.587, 5.627, 14.494], [6.023, 2.731, 20.392], [2.063, 1.444, 7.778], [8.68, 9.307, 10.394], [3.98, 1.221, 5.83], [5.26, 0.381, 6.401], [0.76, 6.857, 7.474], [5.217, 0.581, 8.001], [10.128, 4.132, 5.911], [8.543, 2.496, 7.134], [6.962, 6.324, 7.954], [1.515, 7.2, 6.068], [6.756, 0.891, 5.995], [4.861, 9.972, 9.109], [1.712, 6.475, 11.152], [10.37, 2.148, 10.992], [6.877, 2.035, 15.121], [9.312, 0.175, 5.833], [9.098, 0.57, 17.962], [8.298, 5.675, 11.554], [9.827, 3.649, 11.268], [3.102, 7.544, 6.281], [7.086, 10.256, 12.431], [3.916, 10.266, 10.414], [2.088, 10.256, 12.467], [6.243, 9.428, 9.705], [7.204, 2.628, 19.281], [1.461, 10.245, 9.926], [10.483, 1.757, 9.389], [6.634, 5.58, 9.372], [5.73, 3.731, 12.996], [1.259, 4.335, 5.872], [4.125, 8.691, 8.416], [1.681, 5.768, 9.7], [7.865, 5.227, 7.088], [2.407, 1.551, 6.148], [5.891, 6.653, 11.695], [9.645, 5.0, 12.174], [0.943, 5.465, 8.295], [9.067, 4.085, 7.167], [7.72, 9.173, 9.115], [6.513, 2.429, 13.563], [0.387, 9.993, 7.698], [8.558, 10.131, 11.802], [5.542, 8.234, 14.863], [1.448, 0.438, 5.452], [9.33, 1.08, 11.66], [4.033, 3.47, 12.938], [7.754, 7.709, 8.386], [3.083, 2.63, 16.305], [8.077, 10.421, 8.153], [6.794, 5.512, 10.99], [2.94, 4.683, 13.365], [0.643, 8.482, 5.515], [5.111, 9.277, 6.076], [0.287, 9.986, 6.074], [4.492, 8.036, 6.959], [2.027, 2.975, 5.414], [0.948, 0.635, 8.699], [1.867, 4.512, 7.375], [8.645, 2.532, 20.036], [8.513, 9.731, 22.303], [6.202, 6.347, 19.427], [4.632, 9.724, 23.789], [9.124, 6.311, 16.118], [10.216, 0.909, 19.663], [1.166, 0.855, 17.899], [6.129, 9.628, 19.918], [2.5, 6.286, 18.093], [3.757, 0.945, 18.166], [2.446, 9.769, 18.537], [0.678, 0.97, 23.4], [4.349, 1.148, 16.146], [7.398, 0.982, 22.02], [1.095, 8.222, 17.863], [6.573, 5.779, 16.568], [5.93, 0.977, 23.414], [7.521, 9.775, 18.486], [3.27, 6.215, 22.309], [5.746, 2.878, 16.002], [1.823, 9.717, 23.827], [8.93, 6.217, 20.108], [4.632, 6.219, 23.791], [3.694, 6.105, 20.152], [1.824, 6.215, 23.828], [3.821, 9.592, 16.422], [7.077, 6.231, 23.841], [1.827, 2.716, 23.827], [9.463, 4.673, 17.987], [4.682, 4.475, 21.826], [0.68, 7.968, 23.404], [4.678, 0.972, 21.828], [0.679, 4.468, 23.403], [4.981, 4.925, 16.033], [3.94, 0.916, 14.149], [4.635, 2.727, 23.782], [1.679, 4.502, 18.555], [2.281, 1.834, 13.357], [10.175, 7.992, 19.702], [6.898, 4.045, 18.559], [2.31, 2.652, 18.221], [8.802, 8.049, 18.116], [10.486, 4.628, 19.695], [9.925, 0.982, 21.816], [0.424, 2.982, 16.544], [9.93, 7.976, 21.82], [4.682, 7.967, 21.831], [9.882, 9.731, 23.774], [5.929, 4.477, 23.416], [8.515, 6.231, 22.309], [6.697, 1.259, 18.506], [7.4, 7.979, 22.023], [7.078, 2.729, 23.836], [7.075, 9.729, 23.833], [8.767, 9.735, 20.154], [5.018, 4.516, 19.718], [3.538, 9.875, 20.232], [2.151, 0.968, 22.012], [9.884, 6.226, 23.782], [3.536, 2.837, 19.971], [8.513, 2.732, 22.305], [3.268, 9.718, 22.31], [0.976, 6.464, 19.69], [5.031, 7.914, 19.792], [1.243, 5.968, 16.417], [9.927, 4.479, 21.82], [2.156, 7.966, 22.019], [7.4, 4.484, 22.025], [2.152, 4.467, 22.014], [0.711, 2.63, 19.75], [9.886, 2.727, 23.776], [5.931, 7.975, 23.418], [3.268, 2.719, 22.305], [6.206, 4.059, 11.491], [10.1, 1.197, 16.259], [4.802, 7.031, 13.276], [10.472, 7.774, 16.247], [10.348, 4.696, 15.701], [4.944, 0.974, 19.852], [1.042, 7.875, 14.554], [8.429, 2.128, 15.504], [0.9, 1.038, 14.52], [0.323, 6.118, 11.872], [4.108, 6.866, 16.575], [1.714, 3.805, 13.868], [4.09, 4.658, 17.889], [0.862, 9.728, 19.911], [6.03, 8.598, 17.54], [1.354, 2.117, 11.643], [5.515, 10.074, 13.562], [3.481, 8.04, 18.594], [2.894, 5.782, 12.123], [9.64, 4.724, 13.77], [0.583, 9.569, 13.78], [7.89, 5.966, 18.026], [10.01, 9.697, 15.644]]}, "structure_after_r2SCAN": {"cell_angstrom": [10.5, 10.5, 29.0], "elements": "Si O O O O Si O Si O O O O O O O O Si O O O O Si Si O Si Si Si Si O O O O O O O O O Si O O O Si Si O O O Si O Si Si Si Si O O Si O O O O O O O Si Si O O Si Si O Si O O Hf O O O Hf O O Hf O Hf Hf Hf O O O Hf Hf Hf O O O O O O O O O O O Hf O Hf Hf O O O Hf Hf O Hf O Hf O O O O O Hf Hf O O O O O Hf O O O O Hf Hf O Hf O O O O O O O Hf Hf O Zr Zr Zr Zr Sc O O O O O O O O O O Sc O O O Zr Zr O", "tags": "11111001100110100000000001110111011111111100100110011011011010110000000121211111112121121212121212212222112111111121222221222111221221112222122211111111111111111111111", "positions_angstrom": [[5.066, 8.292, 16.246], [6.024, 4.94, 13.894], [6.475, 0.513, 15.254], [2.177, 8.018, 11.038], [4.401, 8.724, 12.597], [8.188, 0.898, 6.807], [1.486, 5.811, 5.159], [2.539, 9.626, 10.952], [9.554, 9.071, 12.716], [5.612, 6.841, 7.155], [10.018, 4.666, 8.418], [3.705, 5.585, 14.399], [6.251, 2.738, 20.231], [2.063, 1.444, 7.778], [8.749, 9.288, 10.331], [3.98, 1.221, 5.83], [5.26, 0.381, 6.401], [0.76, 6.857, 7.474], [5.217, 0.581, 8.001], [10.128, 4.132, 5.911], [8.543, 2.496, 7.134], [6.962, 6.324, 7.954], [1.515, 7.2, 6.068], [6.756, 0.891, 5.995], [4.861, 9.972, 9.109], [1.775, 6.452, 11.128], [10.482, 2.108, 10.999], [7.079, 2.023, 14.993], [9.312, 0.175, 5.833], [9.295, 0.578, 17.812], [8.393, 5.632, 11.495], [9.9, 3.584, 11.297], [3.102, 7.544, 6.281], [7.217, 10.254, 12.358], [3.934, 10.296, 10.4], [2.188, 10.252, 12.417], [6.25, 9.425, 9.701], [7.414, 2.637, 19.103], [1.478, 10.222, 9.904], [10.482, 1.744, 9.39], [6.662, 5.554, 9.346], [5.846, 3.69, 12.897], [1.259, 4.335, 5.872], [4.125, 8.691, 8.416], [1.714, 5.756, 9.677], [7.865, 5.227, 7.088], [2.407, 1.551, 6.148], [6.006, 6.647, 11.641], [9.722, 4.962, 12.153], [0.943, 5.465, 8.295], [9.067, 4.085, 7.167], [7.726, 9.17, 9.104], [6.684, 2.416, 13.443], [0.387, 9.993, 7.698], [8.688, 10.055, 11.764], [5.738, 8.219, 14.727], [1.448, 0.438, 5.452], [9.552, 0.968, 11.724], [4.156, 3.437, 12.856], [7.754, 7.709, 8.386], [3.303, 2.657, 16.103], [8.077, 10.421, 8.153], [6.885, 5.486, 10.946], [3.051, 4.65, 13.274], [0.643, 8.482, 5.515], [5.111, 9.277, 6.076], [0.287, 9.986, 6.074], [4.492, 8.036, 6.959], [2.027, 2.975, 5.414], [0.948, 0.635, 8.699], [1.867, 4.512, 7.375], [8.86, 2.545, 19.848], [8.751, 9.742, 22.113], [6.407, 6.36, 19.258], [4.871, 9.735, 23.6], [9.26, 6.339, 15.981], [10.438, 0.911, 19.488], [1.365, 0.846, 17.724], [6.356, 9.642, 19.749], [2.688, 6.291, 17.924], [3.948, 0.965, 17.988], [2.65, 9.777, 18.366], [0.917, 0.98, 23.21], [4.556, 1.155, 15.992], [7.636, 0.993, 21.83], [1.268, 8.257, 17.708], [6.726, 5.773, 16.427], [6.168, 0.988, 23.224], [7.735, 9.781, 18.32], [3.508, 6.226, 22.119], [5.957, 2.863, 15.881], [2.062, 9.728, 23.638], [9.15, 6.22, 19.922], [4.871, 6.229, 23.601], [3.913, 6.112, 19.972], [2.063, 6.225, 23.638], [4.033, 9.584, 16.269], [7.316, 6.241, 23.652], [2.066, 2.726, 23.637], [9.646, 4.666, 17.803], [4.921, 4.485, 21.636], [0.919, 7.978, 23.215], [4.917, 0.983, 21.638], [0.918, 4.478, 23.214], [5.151, 4.886, 15.893], [4.119, 0.89, 14.014], [4.874, 2.737, 23.593], [1.876, 4.512, 18.39], [2.441, 1.803, 13.258], [10.395, 8.007, 19.523], [7.1, 4.053, 18.39], [2.506, 2.674, 18.03], [9.001, 8.063, 17.954], [10.685, 4.63, 19.51], [10.164, 0.992, 21.626], [0.646, 2.978, 16.454], [10.168, 7.986, 21.631], [4.921, 7.977, 21.641], [10.121, 9.741, 23.584], [6.168, 4.488, 23.226], [8.754, 6.241, 22.119], [6.901, 1.271, 18.329], [7.639, 7.989, 21.833], [7.317, 2.739, 23.646], [7.314, 9.739, 23.643], [8.991, 9.744, 19.976], [5.228, 4.518, 19.544], [3.776, 9.886, 20.041], [2.39, 0.978, 21.822], [10.122, 6.236, 23.592], [3.76, 2.845, 19.794], [8.752, 2.742, 22.115], [3.507, 9.729, 22.121], [1.182, 6.472, 19.515], [5.238, 7.934, 19.595], [1.371, 5.981, 16.294], [10.166, 4.49, 21.63], [2.394, 7.976, 21.829], [7.638, 4.494, 21.835], [2.39, 4.477, 21.824], [0.924, 2.636, 19.565], [10.124, 2.738, 23.586], [6.17, 7.985, 23.228], [3.506, 2.729, 22.116], [6.292, 4.024, 11.392], [10.304, 1.208, 16.127], [4.902, 7.009, 13.194], [10.611, 7.788, 16.123], [10.478, 4.681, 15.631], [5.162, 0.989, 19.665], [1.225, 7.92, 14.458], [8.629, 2.153, 15.374], [1.064, 1.028, 14.425], [0.411, 6.07, 11.876], [4.292, 6.857, 16.419], [1.816, 3.779, 13.755], [4.263, 4.629, 17.736], [1.089, 9.739, 19.759], [6.216, 8.571, 17.405], [1.505, 2.112, 11.547], [5.645, 10.024, 13.462], [3.66, 8.042, 18.43], [2.998, 5.751, 12.035], [9.699, 4.69, 13.743], [0.648, 9.564, 13.666], [8.065, 5.982, 17.851], [10.116, 9.698, 15.512]]}, "run_times": ["melt and quench of 2 cells with the learned potential PET-MAD, 64 runs (167 atoms): 2,352 to 5,204 s each on 4 vCPUs (AMD EPYC, Intel Xeon).", "r²SCAN relaxation, 128 runs (167 atoms): 99 to 1,208 s each on 16 vCPUs (AMD EPYC, Intel Xeon).", "HSE06 single point, 4 runs (167 atoms): 460 to 646 s each on 16 vCPUs (AMD EPYC)."]}